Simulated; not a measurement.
{"title": "Diffusion of H through Ta₄N₅, as an interstitial", "series": ["H in conducting nitrides, between the sites", "Light impurities in Ta₄N₅, between the sites"], "method": "Plane-wave PAW DFT in VASP 6.6.1, in a neutral periodic cell of the ideal crystal, of fixed size, with no spin–orbit coupling. The supercells have no spin, though PBEsol tested the guest's main structures for a moment. The learned potentials PET-MAD-S 1.6 and PET-OMat-S 1.0 proposed structures and shaped the optimiser's steps, and give none of the values. r²SCAN relaxed them with quicker settings: a coarse 2×2×2 k-mesh, a smearing of 0.2 eV, a cutoff of 400 eV, and softer PAW datasets, some with fewer semicore shells. Those also gave the guest's force constants, by central differences with the host held still. Its final energies are single points at 500 eV, with the recommended or harder datasets, on a 5×5×5 mesh in the coarse mesh's density (Harris's energy), extrapolated from a smearing of 0.1 eV to none. For those each structure was given any symmetry that it had within 0.1 Å, and stretched to those datasets' lattice, which was relaxed at 800 eV. r²SCAN+rVV10, PBEsol and RPBE gave single points at those structures on the coarse mesh, stretched to each one's own lattice (for r²SCAN+rVV10 only to first order, by the pressure), and take r²SCAN's correction for the mesh and its force constants. Each relaxed its own gases and elements.", "search": "Between them the potentials found 30 forms and tried 175 paths. r²SCAN's runs on those that could matter numbered 34 for single points, 6 for relaxations and 10 for searches for saddles. Each new saddle that converged was followed down to its ends. Twenty random cases were searched again, harder and from another seed but with the same potentials. They gave no path that was over 0.02 eV (1%) lower. The guest may push out a host atom that stays near, but the crystal has no other defect. In a real film, grain boundaries are often much faster than the lattice.", "definitions": "A migration barrier is the highest saddle of the lowest path found on which the guest can travel without end in those directions, over its lowest form. Directions are on the conventional cell's three axes. The diffusivity is a lone interstitial's, from harmonic transition-state theory for each hop found, summed over the crystal's network of them. It counts only the guest's own vibrations, and leaves out the host's, tunnelling, recrossing, expansion, melting and changes of phase. The theory fails where a barrier is under a few kT, and an error of 0.1 eV is 0.75 decades at 400 °C. The activation energy and D₀ are those of the tangent to ln D against 1/kT. The permeability is the interstitials' steady flux times a film's thickness, with 1 bar of each named gas on one side and no guest on the other. It assumes a dilute solution, surfaces in equilibrium with the gases, and that no compound of the guest forms, so under a reactive gas it's only a coefficient, to be scaled down to the guest's real activity. A relaxation volume is the defect's swelling of the crystal at a fixed shape: the rise in the cell's pressure times its volume, over the bulk modulus for an even scaling of the perfect crystal. A free crystal's can differ much where the crystal is anisotropic or its atoms shift under pressure, and a small one even in sign. The strain energy is roughly what the even swelling would release, and hasn't been taken off.", "known_errors": "The main method was set against measurements of hydrogen in compounds: 1 of its activation energies was off by 22% (0.10 eV too high). That had too few cases for a verdict. Any other quantity here is unchecked. In tests, a still finer mesh moved barriers by up to 0.04 eV (3%) in eight cases, harder datasets at 600 eV by up to 0.01 eV (1%) in six, and a self-consistent density by as much in five. The fine mesh's own correction can be 0.2 eV (about 10%), so the path that the coarse one chose may not be quite the lowest. The cell's size wasn't tested. Relaxation volumes come from the coarse mesh, and were up to 12% off for five interstitials, and probably about 20% for copper's vacancy, though one doubtful test gave 50%. A hop that seemed to lie well under the highest had only one single point, which can miss its top.", "host": {"name": "Ta₄N₅", "structure": "rock salt with ordered vacancies on a fifth of the metal sites", "space_group": "I4/m (87)", "r²SCAN lattice constants, Å": [6.871, 6.871, 4.273], "r²SCAN bulk modulus, under a uniform stretch with no relaxation, GPa": 336, "supercell": "135 sites, about 13 Å or more from their images", "formation energy, eV per atom": {"r²SCAN": -1.24, "r²SCAN+rVV10": -1.31, "PBEsol": -1.26, "RPBE": -0.89}, "r²SCAN mean Bader charges, e": {"Ta": 2.13, "N": -1.7}}, "traps": "In r²SCAN, the N vacancy binds this guest by 1.41 eV. In r²SCAN, the Ta vacancy binds this guest by 1.16 eV. Such traps lower the effective diffusivity, but not the steady permeation by interstitials.", "values": {"migration barrier along [0 0 1], eV": {"static": {"r²SCAN": 2.0, "r²SCAN+rVV10": 2.04, "PBEsol": 2.03, "RPBE": 1.9}, "with zero-point energies": {"r²SCAN": 1.95, "r²SCAN+rVV10": 1.99, "PBEsol": 1.95, "RPBE": 1.84}}, "migration barrier in all three dimensions, eV": {"static": {"r²SCAN": 2.03, "r²SCAN+rVV10": 2.07, "PBEsol": 2.03, "RPBE": 1.95}, "with zero-point energies": {"r²SCAN": 1.95, "r²SCAN+rVV10": 1.99, "PBEsol": 1.95, "RPBE": 1.84}}, "agreement": "r²SCAN, r²SCAN+rVV10, PBEsol and RPBE put the lowest static barrier from 1.90 to 2.04 eV, a spread of 7% of r²SCAN's value.", "diffusivity in the fastest direction": {"direction, in r²SCAN at 400 °C": "All lie within 0.2 decades.", "log₁₀ D, with D in m²/s": {"100 °C": {"r²SCAN": -32.0, "r²SCAN+rVV10": -32.5, "PBEsol": -31.2, "RPBE": -30.5}, "400 °C": {"r²SCAN": -20.3, "r²SCAN+rVV10": -20.6, "PBEsol": -19.8, "RPBE": -19.4}, "800 °C": {"r²SCAN": -14.8, "r²SCAN+rVV10": -15.0, "PBEsol": -14.5, "RPBE": -14.2}}, "activation energy at 400 °C, eV": {"r²SCAN": 1.96, "r²SCAN+rVV10": 2.0, "PBEsol": 1.91, "RPBE": 1.85}, "log₁₀ D₀ at 400 °C, with D₀ in m²/s": {"r²SCAN": -5.7, "r²SCAN+rVV10": -5.6, "PBEsol": -5.5, "RPBE": -5.5}}, "diffusivity in the slowest direction": {"direction, in r²SCAN at 400 °C": "All lie within 0.2 decades.", "log₁₀ D, with D in m²/s": {"100 °C": {"r²SCAN": -32.4, "r²SCAN+rVV10": -32.9, "PBEsol": -32.3, "RPBE": -30.5}, "400 °C": {"r²SCAN": -20.5, "r²SCAN+rVV10": -20.8, "PBEsol": -20.4, "RPBE": -19.4}, "800 °C": {"r²SCAN": -15.0, "r²SCAN+rVV10": -15.1, "PBEsol": -14.9, "RPBE": -14.3}}, "activation energy at 400 °C, eV": {"r²SCAN": 1.98, "r²SCAN+rVV10": 2.02, "PBEsol": 1.97, "RPBE": 1.84}, "log₁₀ D₀ at 400 °C, with D₀ in m²/s": {"r²SCAN": -5.7, "r²SCAN+rVV10": -5.7, "PBEsol": -5.6, "RPBE": -5.6}}, "r²SCAN's diffusivity of deuterium over that of H": {"100 °C": 0.31, "400 °C": 0.48, "800 °C": 0.58}, "log₁₀ of the permeability in the fastest direction, in atoms m⁻¹ s⁻¹": {"under H₂": {"100 °C": {"r²SCAN": -24.6, "r²SCAN+rVV10": -24.8, "PBEsol": -22.7, "RPBE": -25.2}, "400 °C": {"r²SCAN": -4.9, "r²SCAN+rVV10": -5.0, "PBEsol": -3.8, "RPBE": -5.2}, "800 °C": {"r²SCAN": 4.2, "r²SCAN+rVV10": 4.1, "PBEsol": 4.9, "RPBE": 4.0}}}}, "the lowest form, in r²SCAN": {"form": "The guest lies 1.26 Å from the nearest site, which is one of N.", "guest's nearest atoms' distances, Å": {"N": [1.03]}, "guest's Bader charge, e": 0.48, "guest's Bader volume, Å³": 2.2, "quanta of the guest's vibrations, meV": [104, 106, 394], "relaxation volume, Å³": 3.0, "strain energy of the fixed cell, eV": 0.01, "atoms around the guest (x y z from it, Å)": "N -0.36 -0.97 0.00; N 0.21 0.91 2.16; N 0.21 0.91 -2.16; N 2.36 0.27 0.00; N -1.91 1.56 0.00; Ta -0.54 -1.04 2.26; Ta -0.54 -1.04 -2.26; Ta 1.79 -1.84 0.00; Ta -2.56 -0.58 0.00; Ta 2.17 0.21 2.19; Ta 2.17 0.21 -2.19; N 0.86 3.05 0.00; N 1.52 -1.86 2.11; N 1.52 -1.86 -2.11; Ta -1.72 1.67 2.17; Ta -1.72 1.67 -2.17; N -2.59 -0.38 -2.11; N -2.59 -0.38 2.11; Ta -1.24 -3.27 0.00"}, "the highest saddle for travel along [0 0 1], in r²SCAN": {"on a hop in which": "the guest moves 2.43 Å", "form": "The guest lies 0.92 Å from the nearest site, which is one of N.", "guest's nearest atoms' distances, Å": {"N": [1.12]}, "guest's Bader charge, e": -0.03, "guest's Bader volume, Å³": 2.5, "quanta of the guest's vibrations across the path, meV": [225, 280], "relaxation volume, Å³": 5.2, "strain energy of the fixed cell, eV": 0.02, "atoms around the guest (x y z from it, Å)": "N -0.43 1.04 0.00; Ta -1.22 -1.31 0.00; Ta 1.79 0.10 0.00; N 1.01 -2.02 0.00; N -0.97 -1.25 -2.11; N -0.97 -1.25 2.11; N 1.76 0.24 2.12; N 1.76 0.24 -2.12; Ta -2.35 1.63 0.00; Ta 0.41 2.86 0.00; Ta 1.16 -1.86 2.13; Ta 1.16 -1.86 -2.13; N -3.16 -0.46 0.00; N 2.48 2.17 0.00"}, "the highest saddle for travel in all three dimensions, in r²SCAN": {"on a hop in which": "the guest moves 1.11 Å", "form": "The guest lies 1.46 Å from the nearest site, which is one of N.", "guest's nearest atoms' distances, Å": {"N": [1.33, 1.33]}, "guest's Bader charge, e": 0.29, "guest's Bader volume, Å³": 1.4, "quanta of the guest's vibrations across the path, meV": [122, 248], "relaxation volume, Å³": 5.1, "strain energy of the fixed cell, eV": 0.02, "atoms around the guest (x y z from it, Å)": "N 0.61 -1.19 0.00; N -0.61 1.19 0.00; Ta -1.72 -0.77 0.00; Ta 1.72 0.77 0.00; N 1.32 0.64 2.09; N -1.32 -0.64 -2.09; N 1.32 0.64 -2.09; N -1.32 -0.64 2.09; Ta 0.73 -1.49 2.19; Ta -0.73 1.49 2.19; Ta 0.73 -1.49 -2.19; Ta -0.73 1.49 -2.19; Ta -2.73 1.95 0.00; Ta 2.73 -1.95 0.00"}, "path": {"about": "These hops can be repeated without end, with any steps between forms that differ by under 0.35 Å, which are taken to have no barrier and aren't listed. Energies here are r²SCAN's with the quicker settings, which can be 0.1 eV or more off, over form A, which is the lowest. A form with no energy wasn't fully relaxed in DFT, and its shape may be a learned potential's.", "forms": {"A": {"energy, eV": 0.0, "form": "The guest lies 1.26 Å from the nearest site, which is one of N.", "guest's nearest atoms' distances, Å": {"N": [1.03]}}, "B": {"energy, eV": 1.64, "form": "The guest lies 1.0 Å from the nearest site, which is one of N.", "guest's nearest atoms' distances, Å": {"N": [1.04]}}}, "hops": [{"from": "A", "to": "A", "top, eV": null, "note": "No saddle was shown to join these forms. The path is a learned potential's or a straight one, which DFT checked only by single points."}, {"from": "A", "to": "A", "top, eV": null, "note": "No saddle was shown to join these forms. The path is a learned potential's or a straight one, which DFT checked only by single points."}, {"from": "A", "to": "B", "in which": "the guest moves 2.06 Å", "top, eV": 1.73}, {"from": "B", "to": "B", "in which": "the guest moves 1.11 Å", "top, eV": 2.02}, {"from": "B", "to": "A", "in which": "the guest moves 2.06 Å", "top, eV": 1.73}]}, "run_times": ["a perfect crystal, relaxed in r²SCAN in VASP, 3 runs (1 to 9 atoms): 60 to 4,619 s each on 32 vCPUs (AMD EPYC).", "a perfect crystal, relaxed in PBEsol in VASP, 2 runs (1 to 9 atoms): 65 to 3,890 s each on 32 vCPUs (AMD EPYC, Intel Xeon).", "a perfect crystal, relaxed in RPBE in VASP, 2 runs (1 to 9 atoms): 53 to 4,510 s each on 32 vCPUs (AMD EPYC).", "a perfect crystal, relaxed in r²SCAN+rVV10 in VASP, 2 runs (1 to 9 atoms): 73 to 2,811 s each on 32 vCPUs (AMD EPYC).", "a reference gas, relaxed in r²SCAN in VASP, with its vibrations, 2 runs (2 atoms): 197 to 351 s each on 16 vCPUs (AMD EPYC).", "a reference gas, relaxed in PBEsol in VASP, with its vibrations, 2 runs (2 atoms): 131 to 195 s each on 16 vCPUs (AMD EPYC).", "a reference gas, relaxed in RPBE in VASP, with its vibrations, 2 runs (2 atoms): 90 to 185 s each on 16 vCPUs (AMD EPYC).", "a reference gas, relaxed in r²SCAN+rVV10 in VASP, with its vibrations, 2 runs (2 atoms): 550 to 1,448 s each on 16 vCPUs (AMD EPYC).", "single points in r²SCAN and r²SCAN+rVV10 in VASP, with Bader charges by critic2, and r²SCAN's levels on the fine mesh, 8 runs (135 to 136 atoms): 3,514 to 15,249 s each on 32 vCPUs (AMD EPYC, Intel Xeon).", "a PBEsol single point in VASP, on the coarse mesh, 8 runs (135 to 136 atoms): 797 to 1,563 s each on 16 vCPUs (AMD EPYC, Intel Xeon).", "a RPBE single point in VASP, on the coarse mesh, 8 runs (135 to 136 atoms): 1,198 to 1,784 s each on 16 vCPUs (AMD EPYC, Intel Xeon).", "a search for forms and paths with the learned potential PET-MAD-S 1.6, which only proposes structures (136 atoms): 2,321 s on 8 vCPUs (AMD EPYC).", "a search for forms and paths with the learned potential PET-OMat-S 1.0, which only proposes structures (136 atoms): 2,238 s on 8 vCPUs (AMD EPYC).", "the choice of the next runs, with any further paths from the learned potential PET-MAD-S 1.6, 9 runs: 1 to 3 s each on 4 vCPUs (AMD EPYC, Intel Xeon).", "a r²SCAN single point in VASP, to screen a proposed structure, 34 runs (136 atoms): 571 to 1,641 s each on 16 vCPUs (AMD EPYC, Intel Xeon).", "a r²SCAN relaxation in VASP, with the guest's force constants, 6 runs (136 atoms): 2,640 to 6,124 s each on 32 vCPUs (AMD EPYC).", "a r²SCAN search for a saddle in VASP, with the guest's force constants and a descent to its ends, 9 runs (136 atoms): 3,164 to 7,726 s each on 32 vCPUs (AMD EPYC, Intel Xeon).", "a r²SCAN search for a saddle in VASP, from an elastic band, with the guest's force constants and a descent to its ends (136 atoms): 16,147 s on 32 vCPUs (AMD EPYC).", "PBEsol single points in VASP, with and without spin, 2 runs (136 atoms): 2,242 to 3,759 s each on 16 vCPUs (AMD EPYC, Intel Xeon)."]}